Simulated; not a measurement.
{"formula": "C18H28CuF2N4O6", "space_group": "P-1", "property": "orbital make-up of the electronic states", "method": {"name": "r²SCAN+rVV10, with Löwdin's projections of the states", "program": "our DFT code", "known_error": "In our tests on 61 crystals, our DFT code and VASP agreed within 0.05 eV on a centre and 1 point on a share nine times in ten, but another choice of orbitals often changes a share by 10 to 60% of itself, and typically moves a centre by 0.1 eV, or by 0.3 for an early metal's d and 0.7 for a metal's p."}, "notes": ["Our DFT code projects the states on free atoms' orbitals, made orthogonal by Löwdin's method, and our own script averages over energy, so counts and shares are approximate.", "A shell's centre is the mean energy of the middle 80% of its filled states, over all its element's atoms, and its marks are the means around their 10% and 90% points. Its count includes its share of the bonds, so a formally empty shell has one too.", "Energies are from the valence-band top, and states are counted down to −12 eV. A shell may have gaps between its marks, so its centre is a mean and needn't be a level. Weight in a distant band can pull a mark far out, and the centre too.", "The shares of the highest filled and the lowest empty state are means over any states that are degenerate with them. Those within 0.3 eV can differ, since a flatter band nearby can outweigh that state.", "The rest of the states lies in shells that aren't named, such as most elements' outer s, or in no orbital, as between the atoms. Most metals' empty p shells aren't projected on, so their neighbours' counts and shares take in part of that weight.", "The remaining notes are on the crystal's structure and ground state.", "Without a U, the gap in r²SCAN+rVV10 of a compound with moments on an open d shell can be several times too narrow.", "r²SCAN+rVV10 can choose the wrong magnetic order, or give one to a crystal that really has none."], "caution": "Some of these results are doubtful; see the notes after them.", "structure": {"cell": {"a": 6.005, "b": 6.908, "c": 14.322, "alpha": 94.7, "beta": 96.32, "gamma": 115.36}, "sites": [["N", "2i", 0.1027, 0.1067, 0.8774], ["N", "2i", 0.323, 0.2103, 0.081], ["H", "2i", -0.0153, 0.5841, 0.3559], ["H", "2i", 0.066, -0.0066, 0.2687], ["H", "2i", 0.0089, 0.1871, 0.21], ["H", "2i", 0.0861, 0.2472, 0.8721], ["H", "2i", 0.1075, 0.1735, 0.5503], ["H", "2i", 0.1253, 0.6312, 0.9253], ["H", "2i", 0.1784, 0.6811, 0.5291], ["H", "2i", 0.2348, 0.6899, 0.0351], ["H", "2i", 0.2842, 0.1445, 0.8717], ["H", "2i", 0.3016, 0.2697, 0.7221], ["H", "2i", 0.3956, 0.0222, 0.1752], ["H", "2i", 0.3362, 0.3635, 0.0861], ["H", "2i", 0.4736, 0.2117, 0.0531], ["H", "2i", 0.4622, 0.2841, 0.2298], ["Cu", "1a", 0, 0, 0], ["C", "2i", 0.0693, 0.0592, 0.2017], ["C", "2i", 0.1833, 0.639, 0.3776], ["C", "2i", 0.2154, 0.6079, 0.2043], ["C", "2i", 0.2882, 0.6907, 0.4729], ["C", "2i", 0.3054, 0.2254, 0.572], ["C", "2i", 0.3309, 0.148, 0.177], ["C", "2i", 0.3309, 0.6567, 0.307], ["C", "2i", 0.4137, 0.2771, 0.667], ["C", "2i", 0.4574, 0.2421, 0.5042], ["O", "2i", 0.0182, 0.4625, 0.8151], ["O", "2i", 0.2058, 0.7516, 0.9781], ["O", "2i", 0.3594, 0.6416, 0.1429], ["F", "2i", 0.3536, 0.1925, 0.4119]], "relaxed_in": "r²SCAN+rVV10", "starting_structure": "a measured one from the Crystallography Open Database"}, "values": {"filled_shells": {"N 2p": {"electrons_per_atom": 4.1, "centre_eV": -6.12, "lower_mark_eV": -9.2, "upper_mark_eV": -2.4}, "H 1s": {"electrons_per_atom": 0.6, "centre_eV": -6.93, "lower_mark_eV": -10.5, "upper_mark_eV": -3.9}, "Cu 3d": {"electrons_per_atom": 9.3, "centre_eV": -2.13, "lower_mark_eV": -4.5, "upper_mark_eV": -0.7}, "C 2p": {"electrons_per_atom": 2.6, "centre_eV": -6.01, "lower_mark_eV": -9.9, "upper_mark_eV": -2.4}, "O 2p": {"electrons_per_atom": 4.8, "centre_eV": -4.25, "lower_mark_eV": -8.2, "upper_mark_eV": -1.8}, "F 2p": {"electrons_per_atom": 5.0, "centre_eV": -7.07, "lower_mark_eV": -9.7, "upper_mark_eV": -4.4}}, "shares_within_0.3_eV_of_the_valence_band_top_percent": {"N 2p": 51, "Cu 3d": 34, "H 1s": 3, "C 2p": 2, "O 2p": 1, "the rest": 8}, "shares_within_0.3_eV_of_the_conduction_band_bottom_percent": {"Cu 3d": 57, "N 2p": 31, "C 2p": 2, "H 1s": 2, "the rest": 8}, "shares_of_the_highest_filled_state_percent": {"N 2p": 51, "Cu 3d": 34, "H 1s": 3, "C 2p": 2, "O 2p": 2, "the rest": 8}, "shares_of_the_lowest_empty_state_percent": {"Cu 3d": 57, "N 2p": 31, "C 2p": 3, "H 1s": 2, "the rest": 8}, "other_spins_edge_below_the_valence_band_top_eV": 0.44, "other_spins_edge_above_the_conduction_band_bottom_eV": 0.53, "top_and_bottom_have_opposite_spins": true}, "ground_state": {"method": "r²SCAN+rVV10", "program": "our DFT code", "energy_above_hull_meV_per_atom": 168, "magnetic_order": "ferromagnetic", "kind_of_order_is_decided_in_this_method": false}, "notes_on_the_results": {"notes": ["What a shell has below the lowest energy that is counted, as in the 2s bands of N, O and F, is left out, so its count can be short. That limit may run through a band here, so the marks and centres of H 1s may depend on it.", "The remaining notes are on the crystal's structure and ground state.", "Its volume ends 6% smaller than in the measured structure from which it began. The calculation leaves out thermal and zero-point expansion.", "The magnetic order is undecided, since the lowest states are too close to rank with confidence."]}, "run_times": {"this_property": ["Our DFT code, r²SCAN+rVV10 single point with density of states (59 atoms, 60 k-points, 396-point k-mesh for the density of states, spin-polarised): 14 min on 16 vCPUs (Intel Xeon)."]}}